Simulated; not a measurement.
{"material": "amorphous Si₈₇Zr₁₃ oxynitride with 44% N", "family": "silicate glasses and oxynitrides", "design": {"base": "Si", "second": "Zr", "second_percent": 13, "third": null, "third_percent": 0, "fourth": null, "fourth_percent": 0, "nitrogen": 44}, "nominal_atomic_percent": {"N": 27.33, "O": 34.78, "Si": 32.96, "Zr": 4.93}, "method": "One cell of this glass, which learned potentials quenched from the melt and DFT then relaxed. One cell's values scatter about the glass's. Springs kept the hot anions from pairing. So fast a quench leaves more disorder than a real glass has, and the composition may really crystallise or unmix. VASP then calculated the cells in r²SCAN+rVV10 at one k-point, without spin. A cell counts as relaxed if no force is over 0.15 eV/Å. A learned potential proposes how the ions follow a strain or a field, and directions in which it slides are pinned. That can leave one cell's modulus a fifth too high. The moduli are Voigt's averages, an upper bound. Neighbours are counted within 1.32 times the cation's usual distance to its three nearest anions, and their means are over the cations. The mean bond length averages each kind of bond's median. The formation energy is from the elements' crystals and molecules, whose runs had their own cutoff and k-meshes, with no correction. The electrons' responses are plain r²SCAN's. The spectrum is of independent electrons on a finer mesh, with the empty bands raised by HSE06's shift. Tauc's line is fitted where α is 30,000 to 200,000 per cm, and no gap is given where it ends well below the cells' lowest transitions. The index is at 633 nm, from ε∞ in a finite field, with that spectrum's dispersion.", "check_against_measurements": {"summary": "Against measurements on dense films and bulk glasses of oxides and oxynitrides, this method's mean error, and its root-mean-square error in a change, were: density 1% low and 5% (45 cases); Young's modulus 18% low and 21% (29 cases); index 1% high and 3% (34 cases); dielectric constant κ 3% low and 37% (76 cases); Tauc gap 13% low and 23% (31 cases, and 1 with no value). Over amorphous materials of all sorts, they were 1% high and 2% for 50 bond lengths, and 1% high and 13% for 53 coordination numbers. No formation energy or thermal conductivity was compared.", "properties": {"density": {"bar": "met", "least_change_taken_as_resolved": "12%"}, "Young's modulus": {"bar": "missed, with an error in a change of 21% (23% among films), against a bar of 11% and 64% for predicting no change", "least_change_taken_as_resolved": "26%"}, "refractive index": {"bar": "missed, with an error in a change of 4.1% among films, against a bar of 3.5% and 19% for predicting no change", "least_change_taken_as_resolved": "7%"}, "dielectric constant κ": {"bar": "missed, with an error in a change of 37% (45% among films), against a bar of 15% and 90% for predicting no change", "least_change_taken_as_resolved": "45%"}, "Tauc gap": {"bar": "missed, with an error in a change of 23%, against a bar of 9% and 39% for predicting no change", "least_change_taken_as_resolved": "26%"}, "mean bond length": {"bar": "missed, with an error in a change of 2.7% among films, against a bar of 2% and 22% for predicting no change", "least_change_taken_as_resolved": "4%"}, "mean coordination number": {"bar": "missed, with an error in a change of 13% (15% among films), against a bar of 10% and 69% for predicting no change", "least_change_taken_as_resolved": "17%"}}}, "atoms_in_the_cell": {"N": 28, "O": 34, "Si": 33, "Zr": 5}, "density_g_per_cm3": 3.004, "youngs_modulus_gpa": 131.997, "mean_coordination": 4.211, "mean_bond_length_angstrom": 1.767, "formation_energy_ev_per_atom": -2.076, "static_dielectric_constant": 7.048, "refractive_index": 1.823, "tauc_gap_ev": 4.12, "bulk_modulus_gpa": 96.165, "shear_modulus_gpa": 51.917, "electronic_dielectric_constant": 3.234, "hse06_gap_between_levels_at_gamma_ev": 3.62, "failures": [], "structure_from_the_learned_potential": {"cubic_cell_side_angstrom": 10.863, "positions_angstrom": {"N": [[2.84, 6.796, 6.941], [9.529, 4.33, 9.563], [4.264, 7.747, 9.051], [3.338, 4.448, 8.274], [9.155, 7.517, 6.288], [5.126, 6.027, 0.312], [3.82, 9.382, 6.726], [1.176, 8.83, 5.822], [7.16, 8.565, 2.395], [9.353, 1.346, 9.456], [3.793, 10.368, 9.884], [2.197, 8.567, 0.378], [6.916, 8.077, 10.367], [1.883, 0.475, 7.396], [0.584, 2.998, 8.482], [3.745, 2.014, 8.584], [0.448, 5.951, 5.258], [1.227, 2.929, 5.835], [2.725, 6.05, 1.775], [8.705, 6.687, 0.905], [0.269, 10.811, 1.059], [4.888, 7.044, 2.907], [1.664, 8.857, 8.553], [9.446, 6.816, 3.334], [3.995, 2.51, 3.389], [2.369, 5.943, 10.158], [3.406, 3.636, 0.626], [5.225, 9.606, 1.336]], "O": [[10.085, 4.503, 1.877], [7.487, 2.539, 5.498], [7.892, 10.37, 0.455], [9.682, 1.927, 2.235], [9.495, 10.006, 8.182], [0.256, 2.652, 0.252], [10.153, 1.294, 6.828], [7.556, 0.815, 7.397], [3.433, 5.04, 4.186], [2.606, 7.405, 4.284], [7.093, 5.863, 2.662], [1.858, 1.162, 10.023], [9.829, 8.442, 10.115], [0.709, 5.874, 8.169], [1.383, 2.175, 2.526], [5.725, 7.428, 6.624], [0.68, 0.369, 4.449], [2.895, 10.833, 1.636], [5.836, 2.954, 7.379], [0.347, 6.885, 1.171], [10.18, 3.703, 4.273], [5.834, 4.376, 4.778], [4.867, 1.474, 0.963], [3.837, 3.051, 5.881], [5.386, 4.179, 2.112], [1.38, 9.177, 2.944], [7.904, 3.553, 3.214], [8.134, 5.328, 5.319], [8.773, 6.899, 8.699], [5.235, 9.433, 4.24], [3.032, 10.67, 4.641], [6.365, 6.035, 8.732], [5.427, 0.672, 5.875], [9.964, 4.381, 6.78]], "Si": [[0.169, 4.211, 5.537], [9.089, 0.726, 7.89], [4.194, 3.201, 7.51], [8.021, 7.149, 2.42], [0.267, 1.608, 1.529], [2.898, 0.646, 8.908], [9.463, 3.384, 2.871], [6.813, 9.229, 0.805], [10.161, 2.801, 9.778], [10.019, 6.092, 1.814], [6.527, 1.732, 6.543], [4.363, 3.744, 4.49], [4.489, 10.274, 5.406], [2.981, 8.841, 9.705], [5.638, 6.981, 9.836], [0.796, 1.878, 7.133], [1.467, 9.857, 4.412], [3.37, 6.395, 3.292], [4.267, 7.799, 7.282], [4.394, 2.86, 1.764], [9.614, 6.513, 5.011], [4.225, 10.85, 0.692], [8.521, 7.397, 10.265], [5.673, 5.771, 1.936], [10.559, 4.534, 8.29], [1.831, 6.935, 0.639], [2.095, 9.65, 7.104], [1.739, 7.104, 5.623], [5.483, 8.661, 2.837], [1.631, 9.832, 1.452], [2.428, 5.844, 8.372], [3.548, 5.291, 0.438], [7.379, 3.942, 4.685]], "Zr": [[9.665, 10.459, 10.506], [10.329, 8.175, 7.955], [7.42, 6.46, 7.085], [2.376, 3.099, 9.797], [2.159, 1.811, 4.289]]}}, "structure_relaxed_by_dft": {"cubic_cell_side_angstrom": 10.863, "positions_angstrom": {"N": [[2.843, 6.796, 6.942], [9.526, 4.332, 9.57], [4.268, 7.751, 9.053], [3.349, 4.46, 8.286], [9.162, 7.5, 6.298], [5.125, 6.033, 0.319], [3.818, 9.379, 6.727], [1.171, 8.83, 5.822], [7.153, 8.557, 2.388], [9.358, 1.33, 9.446], [3.795, 10.371, 9.881], [2.191, 8.576, 0.377], [6.917, 8.079, 10.361], [1.88, 0.473, 7.407], [0.575, 2.997, 8.479], [3.742, 2.029, 8.579], [0.457, 5.953, 5.259], [1.231, 2.927, 5.839], [2.726, 6.059, 1.779], [8.71, 6.69, 0.905], [0.268, 10.806, 1.073], [4.89, 7.041, 2.917], [1.665, 8.847, 8.551], [9.451, 6.812, 3.33], [3.995, 2.503, 3.389], [2.363, 5.946, 10.164], [3.397, 3.635, 0.622], [5.225, 9.605, 1.33]], "O": [[10.101, 4.502, 1.874], [7.484, 2.544, 5.493], [7.912, 10.363, 0.457], [9.684, 1.924, 2.246], [9.485, 9.986, 8.168], [0.238, 2.643, 0.25], [10.15, 1.286, 6.822], [7.549, 0.803, 7.388], [3.421, 5.037, 4.189], [2.618, 7.411, 4.292], [7.089, 5.864, 2.667], [1.875, 1.179, 10.035], [9.83, 8.426, 10.099], [0.7, 5.893, 8.18], [1.39, 2.189, 2.519], [5.727, 7.429, 6.626], [0.677, 0.378, 4.439], [2.901, 10.834, 1.643], [5.843, 2.957, 7.381], [0.348, 6.896, 1.17], [10.185, 3.721, 4.271], [5.832, 4.386, 4.775], [4.871, 1.474, 0.962], [3.84, 3.06, 5.883], [5.368, 4.178, 2.115], [1.387, 9.173, 2.946], [7.907, 3.557, 3.207], [8.143, 5.33, 5.304], [8.765, 6.875, 8.698], [5.229, 9.436, 4.236], [3.022, 10.667, 4.655], [6.361, 6.027, 8.737], [5.419, 0.677, 5.866], [9.966, 4.385, 6.779]], "Si": [[0.182, 4.213, 5.539], [9.085, 0.708, 7.882], [4.202, 3.212, 7.512], [8.024, 7.147, 2.419], [0.267, 1.605, 1.533], [2.911, 0.656, 8.911], [9.468, 3.389, 2.871], [6.818, 9.233, 0.803], [10.149, 2.793, 9.774], [10.022, 6.092, 1.811], [6.527, 1.73, 6.537], [4.363, 3.747, 4.486], [4.484, 10.269, 5.409], [2.982, 8.844, 9.703], [5.638, 6.982, 9.841], [0.794, 1.873, 7.13], [1.455, 9.854, 4.414], [3.372, 6.398, 3.299], [4.268, 7.799, 7.285], [4.384, 2.854, 1.758], [9.616, 6.508, 5.007], [4.228, 10.848, 0.687], [8.515, 7.387, 10.26], [5.67, 5.77, 1.941], [10.548, 4.544, 8.292], [1.833, 6.942, 0.645], [2.092, 9.649, 7.105], [1.743, 7.106, 5.625], [5.481, 8.66, 2.832], [1.632, 9.836, 1.456], [2.434, 5.856, 8.376], [3.548, 5.293, 0.442], [7.38, 3.95, 4.677]], "Zr": [[9.68, 10.441, 10.499], [10.333, 8.148, 7.952], [7.416, 6.45, 7.09], [2.365, 3.118, 9.79], [2.156, 1.816, 4.284]]}}, "run_times": ["melt and quench on the learned potential PET-MAD-S 1.6 (with VASP's single points, to correct its pressure), 6 runs (100 to 103 atoms): 3,022 to 6,274 s each on 4 vCPUs (AMD EPYC, Intel Xeon).", "r²SCAN+rVV10 relaxation in VASP, 6 runs (100 to 103 atoms): 251 to 525 s each on 16 vCPUs (AMD EPYC).", "r²SCAN response to a field in VASP, 4 runs (100 to 103 atoms): 1,078 to 1,780 s each on 16 vCPUs (AMD EPYC).", "r²SCAN response to a field in VASP (again, by damped steps, as the Born charges had missed their sum rule) (103 atoms): 2,366 s on 16 vCPUs (AMD EPYC).", "r²SCAN+rVV10 force constants in VASP, 4 runs (100 to 103 atoms): 485 to 649 s each on 16 vCPUs (AMD EPYC, Intel Xeon).", "r²SCAN+rVV10 elastic constants in VASP, 6 runs (100 to 103 atoms): 699 to 1,302 s each on 16 vCPUs (AMD EPYC).", "HSE06 levels in VASP, 4 runs (100 to 103 atoms): 111 to 160 s each on 16 vCPUs (AMD EPYC, Intel Xeon).", "r²SCAN optical spectrum in VASP, 4 runs (100 to 103 atoms): 401 to 679 s each on 16 vCPUs (AMD EPYC)."]}